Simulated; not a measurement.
{"formula": "C8H9I3O2Te", "space_group": "P-1", "property": "electric field gradients and quadrupole couplings", "method": {"name": "r²SCAN+rVV10", "program": "dft", "known_error": "In our tests on 74 crystals, 83 quadrupole couplings of various elements lay typically 10% from the measured ones, and within 25% four times in five, though small ones can be far off."}, "notes": ["The gradients are for atoms at rest. Vzz is the tensor's principal value of largest size. A coupling is the size of eQVzz/h, for the isotope's tabulated quadrupole moment Q (Stone, IAEA, INDC(NDS)-0833, 2021). A site's number counts its element's sites in the structure's order.", "Spin–orbit coupling is left out, which can move the gradients at and beside Te and I. In our tests it moved some heavy elements' by next to nothing, and Bi's in Bi₂Se₃ by over half.", "Our tests had no ²H. Where water or a CH₃, NH₃ or NH₄ group turns, a measured coupling is an average, and can be far smaller."], "caution": "Some of these results are doubtful; see the notes after them.", "structure": {"cell": {"a": 8.926, "b": 9.082, "c": 10.117, "alpha": 75.44, "beta": 78.84, "gamma": 61.56}, "sites": [["C", "2i", 0.0597, 0.1004, 0.1204], ["C", "2i", 0.0321, 0.31, 0.9185], ["C", "2i", 0.0772, 0.0636, 0.654], ["C", "2i", 0.097, 0.8928, 0.3335], ["C", "2i", 0.1133, 0.859, 0.8682], ["C", "2i", 0.1442, 0.6912, 0.5416], ["C", "2i", 0.1639, 0.9774, 0.2214], ["C", "2i", 0.1785, 0.9409, 0.7549], ["H", "2i", -0.0267, 0.2664, 0.8615], ["H", "2i", -0.067, 0.4119, 0.9699], ["H", "2i", 0.0439, 0.7844, 0.6], ["H", "2i", 0.0946, 0.6148, 0.5138], ["H", "2i", 0.1326, 0.1248, 0.5673], ["H", "2i", 0.1167, 0.3556, 0.8488], ["H", "2i", 0.1959, 0.7666, 0.946], ["H", "2i", 0.2531, 0.6091, 0.6019], ["H", "2i", 0.3138, 0.9072, 0.7449], ["O", "2i", 0.138, 0.172, 1.016], ["O", "2i", 0.2083, 0.7735, 0.422], ["Te", "2i", 0.4209, 0.9295, 0.1931], ["I", "2i", 0.2828, 0.2957, 0.2771], ["I", "2i", 0.4412, 0.2074, 0.5501], ["I", "2i", 0.5242, 0.6111, 0.1235]], "relaxed_in": "r²SCAN+rVV10", "starting_structure": "a measured one from the Crystallography Open Database"}, "values": {"sites": {"C1": {"Vzz_1e21_V_per_m2": -3.22, "asymmetry": 0.05}, "C2": {"Vzz_1e21_V_per_m2": 4.85, "asymmetry": 0.03}, "C3": {"Vzz_1e21_V_per_m2": 1.51, "asymmetry": 0.54}, "C4": {"Vzz_1e21_V_per_m2": -3.09, "asymmetry": 0.1}, "C5": {"Vzz_1e21_V_per_m2": 1.49, "asymmetry": 0.54}, "C6": {"Vzz_1e21_V_per_m2": 4.84, "asymmetry": 0.11}, "C7": {"Vzz_1e21_V_per_m2": 2.16, "asymmetry": 0.3}, "C8": {"Vzz_1e21_V_per_m2": 3.5, "asymmetry": 0.01}, "H1": {"Vzz_1e21_V_per_m2": 2.68, "asymmetry": 0.08, "isotope": "2H", "quadrupole_coupling_size_MHz": 0.186, "highest_NQR_line_MHz": 0.143}, "H2": {"Vzz_1e21_V_per_m2": 2.68, "asymmetry": 0.08, "isotope": "2H", "quadrupole_coupling_size_MHz": 0.185, "highest_NQR_line_MHz": 0.143}, "H3": {"Vzz_1e21_V_per_m2": 2.7, "asymmetry": 0.09, "isotope": "2H", "quadrupole_coupling_size_MHz": 0.186, "highest_NQR_line_MHz": 0.144}, "H4": {"Vzz_1e21_V_per_m2": 2.69, "asymmetry": 0.09, "isotope": "2H", "quadrupole_coupling_size_MHz": 0.186, "highest_NQR_line_MHz": 0.144}, "H5": {"Vzz_1e21_V_per_m2": 2.88, "asymmetry": 0.1, "isotope": "2H", "quadrupole_coupling_size_MHz": 0.199, "highest_NQR_line_MHz": 0.154}, "H6": {"Vzz_1e21_V_per_m2": 2.77, "asymmetry": 0.09, "isotope": "2H", "quadrupole_coupling_size_MHz": 0.191, "highest_NQR_line_MHz": 0.148}, "H7": {"Vzz_1e21_V_per_m2": 2.9, "asymmetry": 0.1, "isotope": "2H", "quadrupole_coupling_size_MHz": 0.2, "highest_NQR_line_MHz": 0.155}, "H8": {"Vzz_1e21_V_per_m2": 2.75, "asymmetry": 0.09, "isotope": "2H", "quadrupole_coupling_size_MHz": 0.19, "highest_NQR_line_MHz": 0.147}, "H9": {"Vzz_1e21_V_per_m2": 2.83, "asymmetry": 0.05, "isotope": "2H", "quadrupole_coupling_size_MHz": 0.196, "highest_NQR_line_MHz": 0.149}, "O1": {"Vzz_1e21_V_per_m2": 17.0, "asymmetry": 0.73, "isotope": "17O", "quadrupole_coupling_size_MHz": 10.5, "highest_NQR_line_MHz": 2.91}, "O2": {"Vzz_1e21_V_per_m2": 17.2, "asymmetry": 0.59, "isotope": "17O", "quadrupole_coupling_size_MHz": 10.6, "highest_NQR_line_MHz": 3.01}, "Te": {"Vzz_1e21_V_per_m2": -43.4, "asymmetry": 0.91}, "I1": {"Vzz_1e21_V_per_m2": -42.2, "asymmetry": 0.65, "Vzz_axis": "towards a neighbouring H", "isotope": "127I", "quadrupole_coupling_size_MHz": 703, "highest_NQR_line_MHz": 197}, "I2": {"Vzz_1e21_V_per_m2": 130, "asymmetry": 0.04, "Vzz_axis": "along its bonds to I and Te", "isotope": "127I", "quadrupole_coupling_size_MHz": 2158, "highest_NQR_line_MHz": 647}, "I3": {"Vzz_1e21_V_per_m2": 84.7, "asymmetry": 0.09, "Vzz_axis": "towards a neighbouring Te", "isotope": "127I", "quadrupole_coupling_size_MHz": 1409, "highest_NQR_line_MHz": 422}}}, "ground_state": {"method": "r²SCAN+rVV10", "program": "dft", "energy_above_hull_meV_per_atom": 213, "magnetic_order": "none"}, "notes_on_the_results": {"notes": ["By Löwdin's projections, I1's p orbital along the axis of Vzz holds 1.96 electrons, and the two across it 1.68 each on average; I2's p orbital along the axis of Vzz holds 1.12 electrons, and the two across it 1.95 each on average; I3's p orbital along the axis of Vzz holds 1.34 electrons, and the two across it 1.94 each on average. These counts move charge from anions to cations, so they compare only between sites with like neighbours, and to about 0.03 electron. In our tests such counts followed large changes of a gradient, but not always those of about 10%.", "Where the asymmetry is near 1, Vzz's sign and axis say little.", "The remaining notes are on the crystal's structure and ground state.", "The crystal's relaxation moved far from the starting structure.", "In our tests on crystals of molecules, so narrow a gap in r²SCAN+rVV10 was typically 25 to 40% narrower than HSE06's, which may itself be too narrow."]}, "run_times": {"this_property": ["r²SCAN+rVV10 single point with electric field gradients (46 atoms, 60 k-points): 20 s on 16 vCPUs (AMD EPYC).", "r²SCAN+rVV10 single point (46 atoms, 60 k-points): 34 s on 16 vCPUs (AMD EPYC).", "Together these used 14 vCPU-minutes."]}}